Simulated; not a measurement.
{"formula": "ZnSiP2", "space_group": "I-42d", "property": "point defect", "of": {"defect": "Tm on Zn's site"}, "method": {"name": "r²SCAN supercell at one k-point, searched from several starting structures in PBEsol, corrected for its size, and set against HSE06's band edges, with the 4f electrons of Tm held in the core, as many as Tm³⁺ has", "program": "VASP 6.6.1, with our DFT code for the band edges and the permittivity, and pydefect 0.10.1 for the correction", "known_error": "This sort of defect wasn't checked systematically, but donors' levels deeper than 0.1 eV were 0.4 eV from measured ones on average, and anion vacancies' 0.6 eV; any level at which the 4f shell of Tm gains or loses an electron is missing, and so is any charge that needs one; formation energies were 0.5 eV off for Schottky and Frenkel pairs, nearly all in halides, and a like calculation of neutral oxygen vacancies was 0.8 eV off."}, "notes": ["Charges from +1 to −3 were calculated, in a supercell of 48 atoms whose images lie 10.0 Å apart. There, at one mean-value k-point, away from Γ, VASP relaxed 20 defect structures with PBEsol, and then, with r²SCAN, the best at each charge that the defect held. A relaxation stops, often at its first step in the second functional, once it is predicted to gain under 4 meV more in the first or 8 meV in the second, and that gain is counted. One that runs out of steps may have up to 50 meV left. The size correction (after Kumagai and Oba) uses a static permittivity of 11.2 to 11.3 by axis.", "The remaining notes are on the crystal's structure and ground state.", "The gap in r²SCAN is typically 20 to 30% too narrow, by our tests."], "caution": "Some of these results are doubtful; see the notes after them.", "structure": {"cell": {"a": 5.378, "c": 10.466}, "sites": [["Zn", "4a", 0, 0, 0], ["Si", "4b", 0, 0, 0.5], ["P", "8d", 0.2668, 0.25, 0.125]], "relaxed_in": "r²SCAN", "starting_structure": "a calculated one from the Open Quantum Materials Database"}, "values": {"host_band_gap_eV": 1.99, "stable_charges": [1, 0], "transition_levels": [{"charges": "+1/0", "above_valence_band_eV": 1.89, "below_conduction_band_eV": 0.1}], "formation_energy_with_fermi_level_at_valence_band_top_eV": {"+1": 1.08, "0": 2.97, "-1": 5.37}, "formation_energy_with_fermi_level_in_mid_gap_eV": 2.07, "growth_for_these_energies": {"favours_the_defect": "most", "chemical_potentials_from_elements_at_0_K_eV": {"Tm": -3.38, "Zn": -0.89}, "in_equilibrium_with": ["solid SiP from the Materials Project", "solid TmP from the Materials Project"]}, "unpaired_electrons_outside_4f_shells": {"+1": 0, "0": 1}}, "ground_state": {"method": "r²SCAN", "program": "our DFT code", "energy_above_hull_meV_per_atom": 0, "magnetic_order": "none"}, "notes_on_the_results": {"notes": ["Aligned by the mean electrostatic potential, HSE06's valence-band top lies 0.33 eV below r²SCAN's, and its conduction-band bottom 0.10 eV above r²SCAN's, whose gap is 1.57 eV with the supercell's settings. Unless it is said below, a deep level stays put while those edges move, so its depth changes by that edge's shift.", "No negative state was found to be stable in the gap (though the crossing (0/−1) lies only 0.42 eV inside the conduction band).", "At a charge of +1, it has 4 P at 2.62 Å, where Zn had 4 P at 2.36 Å. At a charge of 0, with one unpaired electron and 49% of the atoms' spin on one Tm, it has 4 P at 2.60 to 2.63 Å, where Zn had 4 P at 2.36 Å, and lies 0.3 Å off the site.", "The 4f electrons of Tm are held in the core, so any band edge, level or trapping that they would bring is left out. At a charge of −1 the extra electrons spread widely from each of the search's usual starting structures that settled in PBEsol, whose conduction band lies too low. So four distorted starting structures were relaxed again at a k-point where that band lies 0.20 eV higher. The lowest structure that kept those electrons localised wasn't the best at that charge back at the usual k-point. A DX centre isn't ruled out.", "With the Fermi level at the valence-band top, the formation energy is 8.06 eV at a charge of −2 and 10.86 eV at −3. By these runs those charges are never stable, and in a larger cell the defect may not keep them.", "At a charge of −1, where it isn't stable, the last carriers may be the band's own, which only so small a cell holds near the defect. Only the nearest neighbours are listed, so longer bonds may be left out."]}, "run_times": {"this_property": ["Our DFT code, r²SCAN single point (8 atoms, 75 k-points): 4 s on 4 vCPUs (AMD EPYC).", "Our DFT code, HSE06 single point with band energies (8 atoms, 75 k-points, bands at 2 k-points): 25 s on 16 vCPUs (AMD EPYC).", "Our DFT code, r²SCAN single point with band energies (8 atoms, 147 k-points, bands at 4 k-points): 4 s on 4 vCPUs (AMD EPYC).", "Our DFT code, r²SCAN DFPT Γ-point phonons, permittivity and Born charges with their ground state (8 atoms, 5×5×5 k-mesh, further k-points of its own for the field's response): 18 s on 16 vCPUs (AMD EPYC).", "pydefect, finite-size charge corrections, 22 runs: 2 to 3 s each on 4 vCPUs (AMD EPYC), summing to 47 s.", "Its runs, timed or not, include those on the perfect crystal, and any on an element, but not those behind its hull of competing phases."]}}